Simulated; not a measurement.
{"formula": "Zn2VO4(OH)", "space_group": "Pnma", "property": "relaxed structure and formation energy", "method": {"name": "r²SCAN", "program": "dft", "known_error": "On oxides and halides in our tests, it missed measured formation enthalpies by 0.07 eV per atom and volumes by 1% on average. Its competing phases and elements may have used any of our builds. Put on one zero, their energies agreed within 0.13 meV per atom in nine of ten, but about one magnetic run in fifty ended in another state."}, "notes": ["A learned potential took the relaxation's first steps, and DFT finished it. No distortion of lower symmetry was looked for, except any that an order of spins or orbitals brings, so the crystal may be unstable against one.", "The hull is built from a list of measured and predicted phases of these elements, in the same method. Most of those were relaxed by a learned potential and then loosely by DFT, which in a few left the potential's cell as it was.", "In our tests the cohesive energies of 22 transition metals missed by 0.4 eV per atom on average, and a compound carries its elements' errors in proportion.", "A label such as Zn1 counts that element's sites, in the structure's order.", "The formation energy is relative to hcp Zn, bcc V, O₂ molecules and H₂ molecules.", "Our list of phases has no other structure of this formula, so none was compared.", "In our tests on thirteen oxides of pentavalent V, the gap in r²SCAN was from 13% narrower than the measured one to 30% wider, and more often wider."], "values": {"formation_energy_eV_per_atom": -1.927, "energy_above_hull_meV_per_atom": 0, "cohesive_energy_eV_per_atom": 4.61, "band_gap_eV": 3.01, "gap_is_direct": true, "least_direct_gap_eV": 3.01, "density_g_per_cm3": 4.5, "volume_Å3_per_atom": 10.78, "magnetic_order": "none", "dimensions_of_bonding": 3, "is_polar": false, "nearest_neighbours_Å": {"O–H": 0.97, "V–O": 1.65, "Zn–O": 1.94}, "neighbours": {"Zn1": "5 O at 1.94 to 2.11 Å [distorted ZnO₅ trigonal bipyramid]", "Zn2": "6 O (4 at 2.00 to 2.06 and 2 at 2.40 Å) [ZnO₆ octahedron, uneven bonds, angles 81 to 110°]", "Zn3": "6 O at 1.96 to 2.28 Å [ZnO₆ octahedron, uneven bonds, angles 83 to 98°]", "V1 and V2": "4 O at 1.65 to 1.78 Å [VO₄ tetrahedron]", "O1 and O4": "1 H at 0.97 to 0.98 Å and 3 Zn at 1.96 to 2.03 Å", "O2": "1 H at 1.67 Å (bonded to another atom), 1 V at 1.68 Å and 1 Zn at 1.94 Å (V–O–Zn 157°)", "O3": "1 V at 1.78 Å and 3 Zn (1 at 2.00 and 2 at 2.28 Å)", "O5": "1 V at 1.65 Å and 1 Zn at 1.96 Å (V–O–Zn 159°)", "O6 and O7": "1 V at 1.71 to 1.73 Å and 2 Zn at 2.06 to 2.11 Å", "O8": "1 V at 1.74 Å and 3 Zn (1 at 2.11, 1 at 2.19 and 1 at 2.40 Å)", "H1": "1 O at 0.98 Å, facing 1 O at 1.67 Å (O–H···O 168°)", "H2": "1 O at 0.97 Å, facing 2 O at 2.39 Å (O–H···O 138°)"}, "shortest_distances_of_other_pairs_Å": {"Zn–Zn": 2.94, "Zn–V": 3.3}, "lowest_mixture_of_other_formulas": [{"formula": "Zn3V2O8", "space_group": "Cmce", "share_of_atoms": 0.722, "formation_energy_eV_per_atom": -2.151, "structure_is_from": "the Materials Project"}, {"formula": "Zn(OH)2", "space_group": "P2_12_12_1", "share_of_atoms": 0.278, "formation_energy_eV_per_atom": -1.282, "structure_is_from": "the Materials Project"}], "energy_above_that_mixture_meV_per_atom": -17}, "structure": {"cell": {"a": 14.601, "b": 6.002, "c": 8.857}, "sites": [["Zn", "4c", 0.0749, 0.25, 0.0872], ["Zn", "4c", 0.2907, 0.25, 0.1538], ["Zn", "8d", 0.1397, 0.5053, 0.3726], ["V", "4c", 0.0753, 0.25, 0.6869], ["V", "4c", 0.3398, 0.25, 0.5177], ["O", "4c", 0.0612, 0.25, 0.3156], ["O", "4c", 0.0998, 0.25, 0.8725], ["O", "4c", 0.2556, 0.25, 0.3721], ["O", "4c", 0.2775, 0.25, 0.9254], ["O", "4c", 0.4411, 0.25, 0.4349], ["O", "4c", 0.4597, 0.25, 0.8442], ["O", "8d", 0.1224, 0.0125, 0.6086], ["O", "8d", 0.1677, 0.5117, 0.1294], ["H", "4c", 0.2136, 0.25, 0.8911], ["H", "4c", 0.4986, 0.25, 0.148]], "relaxed_in": "r²SCAN", "before_relaxation": {"source": "a calculated one from the Materials Project", "space_group": "Pnma", "cell": {"a": 14.792, "b": 6.142, "c": 9.034}, "sites": [["Zn", "4c", 0.0751, 0.25, 0.0875], ["Zn", "4c", 0.294, 0.25, 0.1602], ["Zn", "8d", 0.1395, 0.5052, 0.3751], ["V", "4c", 0.0746, 0.25, 0.6895], ["V", "4c", 0.3392, 0.25, 0.5197], ["O", "4c", 0.0615, 0.25, 0.3136], ["O", "4c", 0.1008, 0.25, 0.8749], ["O", "4c", 0.2533, 0.25, 0.3738], ["O", "4c", 0.2784, 0.25, 0.9335], ["O", "4c", 0.4404, 0.25, 0.434], ["O", "4c", 0.4585, 0.25, 0.843], ["O", "8d", 0.1212, 0.0126, 0.611], ["O", "8d", 0.1671, 0.5142, 0.1318], ["H", "4c", 0.2142, 0.25, 0.9004], ["H", "4c", 0.4981, 0.25, 0.1558]]}}, "notes_on_the_results": {"notes": ["Through its 5 O, Zn1 shares edges with 3 Zn, and corners with 4 V. Through its 6 O, Zn2 shares edges with 5 Zn, and corners with 5 V. Through its 6 O, Zn3 shares edges with 5 Zn, and corners with 4 V. Through its 4 O, V1 shares corners with 7 Zn. Through its 4 O, V2 shares corners with 10 Zn.", "The relaxed crystal is itself among the listed phases, one from the Materials Project, and the Materials Project or the COD lists a sample in its space group.", "No moments survive from a start with parallel spins.", "The band gap is direct, at Γ."]}, "run_times": {"relaxation_and_ground_state": ["The learned potential PET-OMat, first guess at the structure, which DFT may not use (72 atoms): 18 s on 4 vCPUs (AMD EPYC).", "r²SCAN single point, 2 runs (72 atoms): 17 s (12 k-points, spin-polarised) and 27 s (60 k-points) on 16 vCPUs (AMD EPYC).", "r²SCAN relaxation (72 atoms, 12 k-points, 8 steps): 30 s on 16 vCPUs (AMD EPYC).", "r²SCAN single point with band energies, 2 runs (72 atoms, 12 k-points): 14 s (bands at 7 k-points) and 51 s (bands at 80 k-points) on 16 vCPUs (AMD EPYC).", "Together these used 38 vCPU-minutes."]}}